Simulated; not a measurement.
{"formula": "In2Nb3F9", "space_group": "C2/m", "property": "refractive index and optical absorption", "method": {"name": "r²SCAN by independent particles, moved to HSE06's gap, without excitons, local fields, phonons or spin–orbit coupling", "program": "dft", "known_error": "In our tests on 54 crystals with direct gaps over 1.2 eV, it missed the refractive index measured below the gap by 3% on average, while Abbe numbers were about a quarter too high, and absorption near the edge was often only half the measured."}, "notes": ["The onsets share the error of HSE06's gap. We have no test on such crystals, and in our tests on other compounds of early transition metals HSE06 was usually wider than the measured gap, mostly an edge of absorption, by 0.4 to 1.0 eV.", "Coordinates of k are in the reciprocal axes of the conventional cell.", "The remaining notes are on the crystal's structure and ground state.", "The gap of a halide in r²SCAN is typically 25 to 35% too narrow, by our tests."], "caution": "The crystal's structure or ground state is in some doubt; see the notes after the results.", "values": {"refractive_index_at_long_wavelengths": 2.27, "electronic_permittivity": 5.15, "refractive_index_at_589_nm": 5.2, "refractive_index_at_589_nm_by_polarisation": {"along b": 4.64, "nearly perpendicular to the bc plane": 5.63, "at 6° from c": 5.43}, "birefringence_at_long_wavelengths": 0.089, "birefringence_at_589_nm": 0.99, "abbe_number": null, "onset_of_direct_absorption_at_1_per_μm_eV": 2.06, "onset_above_band_gap_eV": 0.02, "onset_of_direct_absorption_at_10_per_μm_eV": 2.09, "direct_absorption_at_589_nm_per_μm": 25, "efficiency_of_an_ideal_solar_cell_0.5_μm_thick_by_direct_absorption_percent": 12.3}, "structure": {"cell": {"a": 10.106, "b": 13.072, "c": 7.924, "beta": 110.01}, "sites": [["In", "8j", 0.1104, 0.1439, 0.3646], ["Nb", "4i", 0.3906, 0, 0.1615], ["Nb", "8j", 0.1221, 0.3956, 0.1452], ["F", "4g", 0, 0.2743, 0], ["F", "4i", 0.2661, 0, 0.3287], ["F", "4i", 0.2342, 0, 0.6859], ["F", "8j", -0.0118, 0.3856, 0.6751], ["F", "8j", 0.2514, 0.1127, 1.015], ["F", "8j", 0.2494, 0.2845, 0.3301]], "relaxed_in": "r²SCAN", "starting_structure": "a calculated one from the Alexandria database"}, "ground_state": {"method": "r²SCAN", "program": "dft", "energy_above_hull_meV_per_atom": 53, "magnetic_order": "none"}, "notes_on_the_results": {"notes": ["Every transition is moved up by 0.49 eV, which makes the least direct gap 2.06 eV, as in HSE06. That is also its band gap, to within 0.02 eV.", "The transition across r²SCAN's least direct gap, at the zone-boundary point k = (0, 1, 0), is weak: its Kane energy 2|p|²/m is 0.11 eV, as a mean over polarisations. The first transition at that point whose mean Kane energy is 1 eV or more lies 1.95 eV higher. But absorption is strong just above that gap, so the transition across the least direct gap doesn't describe the edge.", "The polarisations' onsets lie close together: their spread, from where one reaches 1 per μm to where all do, is 0.03 eV.", "Up to 9 eV, the mean ε₂, smoothed by 0.1 eV, has 5 peaks, of which the lowest in energy and the most prominent are 10 at 2.1 eV, 12 at 4.0 eV, 10 at 5.5 eV and 3.0 at 8.3 eV.", "Light of 589 nm lies above the direct gap, so the index there is the real part of a complex one, which we haven't tested and which can change fast with the wavelength. The mean index doesn't rise from 656 nm to 486, where it is 2.88 and 1.87, so it has no Abbe number.", "Sunlight (AM1.5G) offers 13.7 mA/cm² above the band gap of 2.04 eV, of which a film 500 nm thick on a mirror, with no reflection at its front, absorbs 7.7. With only the radiative loss of a perfect absorber with that gap, a film's efficiency would be 12.3%.", "The remaining notes are on the crystal's structure and ground state.", "The crystal's relaxation moved far from the starting structure."]}, "run_times": {"this_property": ["HSE06 single point with band energies (28 atoms, 3×3×3 k-mesh, bands at 5 k-points): 36 s on 16 vCPUs (AMD EPYC).", "r²SCAN single point with independent-particle optics (28 atoms, 40 k-points, 20-point k-mesh for the optics, 256 bands, k·p interpolation between the k-points): 35 s on 16 vCPUs (AMD EPYC).", "r²SCAN single point with independent-particle optics (28 atoms, 40 k-points, 1 k-point for the optics, 73 empty bands): 22 s on 16 vCPUs (Intel Xeon).", "Together these used 25 vCPU-minutes."]}}